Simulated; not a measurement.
{"formula": "BaMnTeO6", "space_group": "P312", "property": "electric field gradients and quadrupole couplings", "method": {"name": "r²SCAN+U (U = 1.7 eV on Mn)", "program": "dft", "known_error": "In our tests on 74 crystals, none a known magnet or with a U, 83 quadrupole couplings lay typically 10% from the measured ones, but small ones can be far off, and in four salts with nearly degenerate d orbitals Fe's Mössbauer splittings were mostly 1.6 to 3 times too large."}, "notes": ["The gradients are for atoms at rest. Vzz is the tensor's principal value of largest size. A coupling is the size of eQVzz/h, for the isotope's tabulated quadrupole moment Q (Stone, IAEA, INDC(NDS)-0833, 2021).", "Spin–orbit coupling is left out, which can move the gradients at and beside Te. In our tests it moved some heavy elements' by next to nothing, and Bi's in Bi₂Se₃ by over half.", "The gradients are those of the magnetic state, whose order, uneven filling of the orbitals or slight distortion can give a site a gradient or an asymmetry that the structure's symmetry forbids. Where it makes a site's atoms differ, the largest is given. An NQR line leaves out the hyperfine field of that order, which would split it.", "The remaining notes are on the crystal's structure and ground state.", "In our tests on oxides, the gap in r²SCAN with a U missed measured ones by 0.5 eV on average, and was about as often too wide as too narrow.", "r²SCAN+U can choose the wrong magnetic order, or give one to a crystal that really has none."], "caution": "Some of these results are doubtful; see the notes after them.", "values": {"sites": {"Ba": {"Vzz_1e21_V_per_m2": -15.5, "asymmetry": 0.0, "isotope": "137Ba", "quadrupole_coupling_size_MHz": 88.6, "highest_NQR_line_MHz": 44.3}, "Mn": {"Vzz_1e21_V_per_m2": 1.06, "asymmetry": 0.01, "Vzz_axis": "along c", "isotope": "55Mn", "quadrupole_coupling_size_MHz": 8.44, "highest_NQR_line_MHz": 2.53}, "Te": {"Vzz_1e21_V_per_m2": 2.81, "asymmetry": 0.03}, "O": {"Vzz_1e21_V_per_m2": 9.15, "asymmetry": 0.94, "isotope": "17O", "quadrupole_coupling_size_MHz": 5.66, "highest_NQR_line_MHz": 1.51}}}, "structure": {"cell": {"a": 5.115, "c": 5.824}, "sites": [["Ba", "1a", 0, 0, 0], ["Mn", "1d", "1/3", "2/3", 0.5], ["Te", "1f", "2/3", "1/3", 0.5], ["O", "6l", 0.0028, 0.386, 0.6854]], "relaxed_in": "r²SCAN+U (U = 1.7 eV on Mn)", "starting_structure": "a calculated one from the Alexandria database"}, "ground_state": {"method": "r²SCAN+U", "program": "dft", "energy_above_hull_meV_per_atom": 0, "magnetic_order": "antiferromagnetic"}, "notes_on_the_results": {"notes": ["By Löwdin's projections, Mn's d orbitals hold 4.95 electrons, and dxy + dx²−y² − (dxz + dyz)/2 − dz² is +0.05, with z along the axis of Vzz. These counts move charge from anions to cations, so they compare only between sites with like neighbours, and to about 0.03 electron. A positive imbalance makes Vzz more positive, but uneven p orbitals, which aren't counted, often outweigh it.", "Where the asymmetry is near 1, Vzz's sign and axis say little."]}, "run_times": {"this_property": ["r²SCAN+U single point with electric field gradients (18 atoms, 224 k-points, spin-polarised): 45 s on 16 vCPUs (AMD EPYC).", "r²SCAN+U single point (18 atoms, 224 k-points, spin-polarised): 46 s on 16 vCPUs (AMD EPYC).", "Together these used 24 vCPU-minutes."]}}